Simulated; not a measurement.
{"formula": "NiSb2O4", "space_group": "P4_2/mbc", "property": "effective masses", "method": {"name": "r²SCAN+U without spin–orbit coupling or phonons, as the bare bands' conductivity masses, averaged over each edge's carriers at 300 K", "program": "The DFT code and BoltzTraP2 26.3.1", "known_error": "We have no test on magnets, whose masses depend strongly on the functional and the U."}, "notes": ["A carrier's mass is the harmonic mean over directions.", "The distance to the next band is the least at one k-point, among the states within 0.1 eV of the edge.", "The moments are held in their order, which a real crystal may have lost at 300 K. Another order, even of nearly the same energy, can halve or double a heavy mass.", "These masses can depend strongly on the U, and with the same U two codes differed by a quarter in one of our tests. Real carriers in such a crystal may hop as small polarons, which are left out.", "The remaining notes are on the crystal's structure and ground state.", "In our tests on oxides of divalent Mn or Ni, the gap in r²SCAN with a U was mostly too narrow, by up to 1.8 eV.", "r²SCAN+U can choose the wrong magnetic order, or give one to a crystal that really has none."], "caution": "Some of these results are doubtful; see the notes after them.", "structure": {"cell": {"a": 8.436, "c": 5.948}, "sites": [["Ni", "4d", 0, 0.5, 0.25], ["Sb", "8h", 0.1645, 0.1725, 0], ["O", "8g", 0.1767, 0.6767, 0.25], ["O", "8h", 0.1367, 0.4011, 0]], "relaxed_in": "r²SCAN+U (U = 2.4 eV on Ni)", "starting_structure": "a measured one from the Crystallography Open Database"}, "values": {"electron_mass_mₑ": 0.97, "electron_masses_by_direction_mₑ": {"in the ab plane": 3.1, "along c": 0.4}, "electron_density_of_states_mass_mₑ": 1.7, "effective_density_of_conduction_states_at_300_K_per_cm3": 5.5e+19, "conduction_bottom_at": "Γ", "distance_to_the_next_conduction_band_of_its_spin_eV": 0.3, "hole_mass_mₑ": 2.5, "hole_masses_by_direction_mₑ": {"in the ab plane": 12, "along c": 0.97}, "hole_density_of_states_mass_mₑ": 8.6, "effective_density_of_valence_states_at_300_K_per_cm3": 6.3e+20, "valence_top_at": "M", "distance_to_the_next_valence_band_of_its_spin_eV": 0.0}, "ground_state": {"method": "r²SCAN+U", "program": "dft", "energy_above_hull_meV_per_atom": 0, "magnetic_order": "antiferromagnetic"}, "notes_on_the_results": {"notes": ["The valence band comes within 0.02 eV of its top at Γ too.", "Two bands of one spin meet at the valence top.", "HSE06 puts a band edge in another valley, so the masses may differ from these."]}, "run_times": {"this_property": ["r²SCAN+U single point with band energies, 5 runs (28 atoms, 175 k-points, spin-polarised): from 41 s (bands at 36 k-points) to 1.7 min (bands at 320 k-points) on 16 vCPUs (AMD EPYC), summing to 7.1 min.", "BoltzTraP2, band interpolation and Boltzmann transport (28 atoms, 14 bands, 462 irreducible k-points): 6 s on 4 vCPUs (Intel Xeon).", "Together these used 1.9 vCPU-hours."]}}